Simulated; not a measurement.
{"formula": "Mg8B5N10I", "space_group": "Imma", "property": "lattice thermal conductivity", "of": {"temperature_K": 300}, "method": {"name": "the phonons' Boltzmann equation with three-phonon, four-phonon and isotope scattering, and wave-like tunnelling between branches, on forces from r²SCAN", "program": "The DFT code, phono3py 4.13 and FourPhonon 1.3, with our own scripts for the force constants", "known_error": "In our test of r²SCAN near 300 K on 44 crystals that are bonded in three dimensions, it lay typically 13% above single crystals' measured values and 50% above polycrystals', and one in ten was off by a factor of 2."}, "notes": ["The conductivity is a mean over directions, for the perfect lattice as it is at 0 K, whether or not that survives to this temperature.", "The force constants were fitted to the forces in 36 randomly displaced supercells, with Born charges found by perturbation theory with r²SCAN.", "The strongest bonds set the cubic forces' share, which says little of a loosely held atom.", "The carriers' medians are weighted by the heat that each mode carries, and that of the free path needn't be the product of the other two. These medians follow whichever modes still carry the heat, so more scattering can raise them.", "Branches are counted from the lowest at each wavevector.", "The phonons' mesh has 90 wavevectors, and a listed mode's share of the heat is that of all its equivalent wavevectors together. The modes nearest Γ also stand for the longer waves that the mesh misses, so their shares, and those of the lowest frequencies, depend on the mesh.", "Tunnelling between branches is in the conductivity, and is left out of the shares of the heat and of the medians.", "Wavevectors q are in the reciprocal axes of the conventional cell.", "The values leave out spin–orbit coupling.", "The remaining notes are on the crystal's structure and ground state.", "The gap in r²SCAN is typically 20 to 30% too narrow, by our tests."], "structure": {"cell": {"a": 9.347, "b": 13.526, "c": 11.18}, "sites": [["Mg", "8f", 0.2487, 0, 0], ["Mg", "8g", 0.25, 0.0657, 0.25], ["Mg", "8g", 0.25, 0.6452, 0.25], ["Mg", "8i", 0.2039, 0.25, 0.0252], ["B", "4e", 0, 0.25, 0.8463], ["B", "8h", 0, 0.0443, 0.6481], ["B", "8h", 0, 0.1138, 0.0994], ["N", "8i", 0.1425, 0.25, 0.8492], ["N", "16j", 0.1424, 0.0432, 0.65], ["N", "16j", 0.1431, 0.1152, 0.0972], ["I", "4e", 0, 0.25, 0.4031]], "relaxed_in": "r²SCAN", "starting_structure": "a measured one from the Crystallography Open Database"}, "values": {"conductivity_W_per_m_K": 8.4, "conductivity_by_axis_W_per_m_K": {"a": 9.8, "b": 7.5, "c": 7.9}, "isotopically_pure_conductivity_W_per_m_K": 8.6, "conductivity_in_100_nm_grains_W_per_m_K": 5.5, "conductivity_by_axis_within_one_100_nm_grain_W_per_m_K": {"a": 6.3, "b": 4.9, "c": 5.5}, "frequency_below_which_heat_is_carried_in_100_nm_grains_cm-1": {"50%": 114, "90%": 290}, "percent_of_heat_by_the_lowest_three_branches_in_100_nm_grains": 11, "lattice_thermal_diffusivity_mm2_per_s": 4.5, "isochoric_heat_capacity_MJ_per_m3_K": 1.87, "heat_carriers": {"median_free_path_nm": 35, "median_speed_km_per_s": 2.5, "median_lifetime_ps": 12, "percent_of_heat_capacity_that_carries_half_the_heat": 1.8}, "frequency_below_which_heat_is_carried_cm-1": {"50%": 80, "90%": 259}, "percent_of_heat_by_frequency_cm-1": {"0 to 50": 30, "50 to 100": 28, "100 to 150": 18, "150 to 200": 10, "200 to 250": 4, "250 to 300": 4, "300 to 350": 3, "over 350": 3}, "percent_of_heat_by_branch": {"1": 19, "2": 9, "3": 1, "4": 0, "5": 10, "6": 7, "7 to 144": 54}, "modes_that_carry_the_most_heat": [{"branch": 1, "at": "q = (1/5, 0, 0)", "equivalent_wavevectors": 2, "frequency_cm-1": 18, "speed_km_per_s": 2.4, "lifetime_ps": 300, "percent_of_heat": 4.2}, {"branch": 1, "at": "q = (0, 1/3, 0)", "equivalent_wavevectors": 2, "frequency_cm-1": 20, "speed_km_per_s": 2.5, "lifetime_ps": 190, "percent_of_heat": 3.8}, {"branch": 2, "at": "q = (1/5, 0, 0)", "equivalent_wavevectors": 2, "frequency_cm-1": 19, "speed_km_per_s": 2.5, "lifetime_ps": 240, "percent_of_heat": 3.6}, {"branch": 1, "at": "q = (0, 0, 1/3)", "equivalent_wavevectors": 2, "frequency_cm-1": 25, "speed_km_per_s": 2.6, "lifetime_ps": 130, "percent_of_heat": 3.5}, {"branch": 1, "at": "q = (0, 1/3, 1/3)", "equivalent_wavevectors": 4, "frequency_cm-1": 33, "speed_km_per_s": 2.7, "lifetime_ps": 76, "percent_of_heat": 3.2}, {"branch": 5, "at": "q = (1/5, 1/3, 1/3)", "equivalent_wavevectors": 8, "frequency_cm-1": 62, "speed_km_per_s": 4.2, "lifetime_ps": 16, "percent_of_heat": 2.7}, {"branch": 6, "at": "q = (1/5, 0, 1/3)", "equivalent_wavevectors": 4, "frequency_cm-1": 61, "speed_km_per_s": 4.5, "lifetime_ps": 16, "percent_of_heat": 1.8}, {"branch": 2, "at": "q = (0, 1/3, 0)", "equivalent_wavevectors": 2, "frequency_cm-1": 29, "speed_km_per_s": 3.0, "lifetime_ps": 66, "percent_of_heat": 1.8}], "heat_capacity_weighted_anharmonic_linewidth_percent_of_frequency": 0.78, "cubic_forces_at_classical_thermal_displacements_percent_of_harmonic": 16, "four_phonon_percent_of_heat_carrying_phonons_scattering": 9, "tunnelling_percent_of_conductivity": 7}, "ground_state": {"method": "r²SCAN", "program": "dft", "energy_above_hull_meV_per_atom": 13, "magnetic_order": "none"}, "notes_on_the_results": {"notes": ["The conductivity would be 9% higher without four-phonon scattering, and unchanged in the relaxation-time approximation.", "Our own correction for the longest sound waves, which phono3py's mesh samples poorly, gives 12% of the conductivity.", "The grains' walls are taken to scatter every phonon. The conductivity in grains includes 0.61 W/(m K) of tunnelling, which was calculated again with the walls' scattering added to the modes' widths. The values by axis within one grain include tunnelling.", "Tunnelling isn't calculated again for the mean values without four-phonon scattering and with one isotope of each element, but is held at 0.61 W/(m K).", "By the fitted force constants, the lowest optical mode at Γ is 47 cm⁻¹, moving the atoms mostly along c, with 100% of its kinetic energy on I; and the lowest mode of the waves that double the cell, at q = (1/2, 0, 1/2), is 44 cm⁻¹, moving the atoms mostly along b, with 96% of its kinetic energy on I. A mode can be low because its atoms are heavy, so these shares needn't show which atom is held most loosely.", "A separate calculation of its harmonic spectrum, by frozen waves, found no imaginary mode at its own wavevectors."]}, "run_times": {"this_property": ["Drawing of randomly displaced supercells: 5 s on 4 vCPUs (AMD EPYC).", "r²SCAN single point, 40 runs: from 11 s (144 atoms, 2 k-points) to 74 s (240 atoms, 4 k-points) on 16 vCPUs, summing to 22 min.", "r²SCAN DFPT permittivity and Born charges with their ground state (48 atoms, 16 k-points, further k-points of its own for the field's response): 1.8 min on 16 vCPUs (Intel Xeon).", "phono3py and FourPhonon, phonon Boltzmann transport with three-phonon scattering and randomly sampled four-phonon processes, after a fit of force constants to given forces (48 atoms, 90 three-phonon q-points): 13 min on 16 vCPUs (Intel Xeon).", "Together these used 9.8 vCPU-hours."]}}